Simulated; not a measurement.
{"film": "amorphous Ga–Zn oxide (Ga:Zn = 2:1)", "defect": "an oxygen vacancy", "method": "Plane-wave PAW DFT in VASP 6.6.1, with the potentials In_d, Ga_d_GW, Zn, O and H, at 450 eV, in a periodic amorphous cell of about 72 metal atoms, made self-consistent at the one k-point (¼, ¼, ¼). Each run begins with a rough one in PBEsol, which in a charged cell gives a BRMIX warning, as it starts from neutral atoms. Every run is a single point at a structure that r²SCAN relaxed in our DFT code, in a cell that a learned potential had quenched. A defect's structure is a minimum from a search about one site. It needn't be the lowest there, nor its charge the stable one. The cell has one defect for about 100 O, and a uniform background cancels any charge. Its O are matched to the perfect film's by the least movement, which also names any vacant site, and a distance from the defect is from the nearest of that site and its H. r²SCAN and LAK are meta-GGAs, and HSE06 is a screened hybrid. A quadrupole coupling, as NMR sees it, is C_Q = eQV_zz/h, where V_zz is the largest principal value in size of the electric field gradient at the nucleus, with the atoms at rest and no spin. η is that tensor's asymmetry, from 0 to 1, and near 1 the sign of C_Q means little. Q is 2.85783 for ²H, −25.58 for ¹⁷O, 772 for ¹¹⁵In, 107 for ⁷¹Ga and 122 for ⁶⁷Zn, in mb (Pyykkö, Mol. Phys. 116, 1328, 2018), the last good to 8%. The cores are frozen, so their polarisation is left out. The atoms described are any H, any hydroxyl's O, the nearest metal to any H on metal and, where electrons are trapped, the nearby metal or pair of metals whose spheres gain most s electrons in r²SCAN. Beside an H, those must also match the metals that hold the electrons in our DFT code. If that leaves no O or no metal, the most changed one is added, which is that within 4 Å whose 1s level the defect moves most, up or down. In, Ga and Zn count as bonded to O within 2.65, 2.35 and 2.5 Å, and to H within 2.45, 2.2 and 2.25, and H to O within 1.3.", "film's_making": "The film is modelled by 8 cubic, periodic and stoichiometric cells of 168 atoms, with no surface and no hydrogen of their own. A learned potential cooled each from a melt, at 10 K/ps from 1,900 to 700 K, at no pressure. r²SCAN relaxed the cells to zero pressure, though a cube keeps a shear stress of about 1 GPa, and aged them: it put a vacancy (neutral, and +2) or a proton at each O, or a hydride beside each metal atom, relaxed, undid that and relaxed again, and kept any form that was over 0.04 eV lower with no O–O or metal–metal bond. A wider search can still find lower ones. A sputtered or ALD film isn't made so, and its structure may differ.", "known_errors": "Against PySCF's r²SCAN with all electrons in 11 small molecules, the gradients at In, Ga and Zn were on average 10 to 12% too small with the usual potentials, and 2 to 4% with semicore ones, which free the next s and p shells. With either they were about 4% too small at O, and 3% too large at H. In four cells of amorphous InGaZnO₄, semicore potentials raised In's by 10%, Ga's by 9% and Zn's by 4%. No value here is corrected for that. In five defects' cells with the usual potentials, a cutoff of 600 eV or four k-points moved an element's in r²SCAN by under 1% on average. No larger cell was tried, and no second code has repeated a film.", "lab_check": "Against seven measured couplings of Zn, Ga and O in crystalline oxides and hydroxides, r²SCAN's median miss was 20%, which misses our bar of 15%, LAK's 20% and HSE06's 18%. r²SCAN's were 20 to 26% too small at three Ga, 43% at the one Zn, and up to 17% too large at three O. With semicore potentials, which we tried afterwards, its median miss was 18%. We found none at In or H, or in a film.", "series": "Quadrupole couplings: oxygen vacancies in amorphous Ga–Zn oxide (Ga:Zn = 2:1)", "cell": {"name": "cell 4, site 104", "atoms_with_no_defect": "Ga48 Zn24 O96", "side_Å": 12.8, "film's_density_g/cm³": 5.08}, "charge": "+2", "metals_about_the_vacant_site_in_the_perfect_film": "Ga2Zn", "atoms_within_4_Å_of_the_defect_or_described_below,_by_their_numbers_in_this_cell,_xyz_in_Å": "the vacant site: 0.00 0.00 0.00; O 84: 0.90 1.59 0.30; Ga 43: 1.53 0.47 -1.07; O 105: 0.54 -0.84 -1.89; Ga 34: 0.69 0.79 1.94; Zn 70: -0.74 -2.37 -0.54; O 102: 1.71 -0.67 2.08; O 153: -1.07 0.50 2.53; O 163: -1.54 -2.16 1.27; O 116: 2.81 -0.81 -0.80; O 118: -1.97 -1.57 -2.05; O 130: 1.56 1.99 -2.13; Ga 3: 0.73 3.23 -0.69; Ga 47: 3.14 -1.16 0.99; O 98: 1.14 -3.27 -0.71; Ga 17: -1.74 -1.23 2.83; Ga 28: -2.53 0.15 -2.51; O 156: -3.04 1.36 -1.28; Ga 4: 1.96 -2.22 -2.01; O 108: -1.09 0.86 -3.40; Ga 2: 0.13 -0.52 -3.71; O 109: -0.75 3.36 -1.71; O 99: 0.83 2.26 3.12", "about_this_form": ["A wider search in r²SCAN has since found a lower form at this site and charge."], "nuclei": [{"nucleus": "¹⁷O of atom 84", "is": "the most changed O within 4 Å", "neighbours_(and_how_many_O_each_metal_has)": "Ga at 1.84 Å (4 O), Ga at 1.88 Å (4 O), Ga at 1.92 Å (5 O)", "from_the_defect_Å": 1.85, "in_the_perfect_film": "Ga at 1.82 Å (4 O), Ga at 1.89 Å (5 O), Ga at 2.00 Å (5 O)", "moved_from_there_Å": 1.0, "in_the_perfect_film_in_r²SCAN": {"C_Q_MHz": -4.3, "η": 0.89}, "C_Q_MHz": {"r²SCAN": 5.36, "LAK": 4.89, "HSE06": 5.64}, "η": {"r²SCAN": 0.48, "LAK": 0.52, "HSE06": 0.46}}, {"nucleus": "⁷¹Ga of atom 43", "is": "the most changed metal within 4 Å", "neighbours": "O at 1.83, 1.83, 1.85 and 1.88 Å; nearest metal Ga at 2.88 Å", "from_the_defect_Å": 1.93, "in_the_perfect_film": "O at 1.80, 1.82, 1.82 and 1.88 Å; nearest metal Ga at 2.99 Å", "moved_from_there_Å": 0.3, "in_the_perfect_film_in_r²SCAN": {"C_Q_MHz": -10.6, "η": 0.18}, "C_Q_MHz": {"r²SCAN": -23.1, "LAK": -23.1, "HSE06": -24.1}, "η": {"r²SCAN": 0.9, "LAK": 0.89, "HSE06": 0.88}}], "other_atoms_within_4_Å": {"columns": "the atom (and its neighbours), its distance from the defect in Å, C_Q in MHz in the perfect film in r²SCAN, the same here in r²SCAN, LAK and HSE06, and η here in r²SCAN", "rows": ["O 105 (Ga3Zn, was Ga3) 2.14 5.05 2.40 2.29 2.46 0.68", "Ga 34 (4 O, was 5 O) 2.21 -9.5 19.8 19.7 20.5 0.92", "Zn 70 (5 O, was 3 O) 2.54 43.5 19.2 19.7 19.6 0.12", "O 102 (Ga2Zn) 2.77 5.23 4.73 4.36 4.94 0.79", "O 153 (Ga3) 2.79 3.95 4.25 4.01 4.41 0.32", "O 163 (GaZn2) 2.94 4.06 5.25 4.78 5.47 0.88", "O 116 (Ga3, was Ga2Zn) 3.03 4.24 5.03 4.77 5.15 0.26", "O 118 (Ga2Zn) 3.24 5.17 5.03 4.76 5.19 0.55", "O 130 (Ga3Zn) 3.31 2.56 2.31 2.22 2.41 0.89", "Ga 3 (5 O, was 4 O) 3.38 25.7 23.2 23.5 23.9 0.77", "Ga 47 (4 O) 3.49 14.6 -11.7 -11.8 -12.2 0.22", "O 98 (Ga2Zn, was Ga2) 3.54 -4.66 5.63 5.27 5.83 0.41", "Ga 17 (4 O) 3.55 -15.9 -18.5 -18.5 -19.6 0.16", "Ga 28 (4 O) 3.57 11.6 -8.2 -8.2 -8.5 0.92", "O 156 (Ga2Zn) 3.57 5.45 5.38 4.96 5.57 0.61", "Ga 4 (5 O, was 4 O) 3.58 29.0 -16.1 -16.2 -16.8 0.75", "O 108 (Ga2Zn) 3.68 4.87 4.65 4.32 4.85 0.51", "Ga 2 (5 O, was 4 O) 3.75 11.9 -8.8 -8.9 -9.2 0.83", "O 109 (Ga2Zn) 3.85 5.22 5.18 4.85 5.35 0.70", "O 99 (Ga3, was Ga4) 3.94 -2.39 4.08 3.94 4.18 0.48"]}, "run_times": ["r²SCAN ground state, with core levels and field gradients, in VASP, 2 runs (167 to 168 atoms): 471 to 762 s each on 16 vCPUs (AMD EPYC, Intel Xeon).", "LAK ground state, with core levels and field gradients, in VASP (167 atoms): 842 s on 16 vCPUs (AMD EPYC).", "HSE06 ground state, with core levels and field gradients, in VASP (167 atoms): 1,988 s on 16 vCPUs (Intel Xeon)."]}